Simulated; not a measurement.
{"formula": "MgSb2O6", "space_group": "P4_2/mnm", "property": "electric field gradients and quadrupole couplings", "method": {"name": "r²SCAN", "program": "dft", "known_error": "In our tests on 74 crystals, 83 quadrupole couplings of various elements lay typically 10% from the measured ones, and within 25% four times in five, though small ones can be far off."}, "notes": ["The gradients are for atoms at rest. Vzz is the tensor's principal value of largest size. A coupling is the size of eQVzz/h, for the isotope's tabulated quadrupole moment Q (Stone, IAEA, INDC(NDS)-0833, 2021). A site's number counts its element's sites in the structure's order.", "Spin–orbit coupling is left out, which can move the gradients at and beside Sb. In our tests it moved some heavy elements' by next to nothing, and Bi's in Bi₂Se₃ by over half.", "The remaining notes are on the crystal's structure and ground state.", "The gap in r²SCAN is typically 20 to 30% too narrow, by our tests."], "caution": "Some of these results are doubtful; see the notes after them.", "values": {"sites": {"Mg": {"Vzz_1e21_V_per_m2": 0.66, "asymmetry": 0.02, "isotope": "25Mg", "quadrupole_coupling_size_MHz": 3.19, "highest_NQR_line_MHz": 0.958}, "Sb": {"Vzz_1e21_V_per_m2": -4.38, "asymmetry": 0.19, "Vzz_axis": "along c", "isotope": "121Sb", "quadrupole_coupling_size_MHz": 57.6, "highest_NQR_line_MHz": 17.1}, "O1": {"Vzz_1e21_V_per_m2": -10.4, "asymmetry": 0.96, "isotope": "17O", "quadrupole_coupling_size_MHz": 6.44, "highest_NQR_line_MHz": 1.71}, "O2": {"Vzz_1e21_V_per_m2": 11.7, "asymmetry": 0.81, "isotope": "17O", "quadrupole_coupling_size_MHz": 7.23, "highest_NQR_line_MHz": 1.97}}}, "structure": {"cell": {"a": 4.668, "c": 9.264}, "sites": [["Mg", "2a", 0, 0, 0], ["Sb", "4e", 0, 0, 0.3323], ["O", "4f", 0.3101, 0.3101, 0], ["O", "8j", 0.3016, 0.3016, 0.328]], "relaxed_in": "r²SCAN", "starting_structure": "a measured one from the Crystallography Open Database"}, "ground_state": {"method": "r²SCAN", "program": "dft", "energy_above_hull_meV_per_atom": 0, "magnetic_order": "none"}, "notes_on_the_results": {"notes": ["By Löwdin's projections, Sb's p orbital along the axis of Vzz holds 0.58 electrons, and the two across it 0.58 each on average. These counts move charge from anions to cations, so they compare only between sites with like neighbours, and to about 0.03 electron. So small an imbalance says little about the gradient.", "Where the asymmetry is near 1, Vzz's sign and axis say little."]}, "run_times": {"this_property": ["r²SCAN single point with electric field gradients (18 atoms, 192 k-points): 7 s on 4 vCPUs (AMD EPYC).", "r²SCAN single point (18 atoms, 192 k-points): 8 s on 4 vCPUs (AMD EPYC).", "Together these used 60 vCPU-seconds."]}}